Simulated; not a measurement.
{"formula": "Ru2RhGa3", "space_group": "Cmmm", "property": "Mössbauer parameters", "of": {"nucleus": "99Ru"}, "method": {"name": "r²SCAN", "program": "dft", "known_error": "In our tests its isomer shifts missed 11 measured ones by 0.06 mm/s on average, of a range of 1.9."}, "notes": ["The parameters are for atoms at rest. Velocities are for the γ ray of 89.4 keV. The coupling is eQVzz, for the excited level's tabulated quadrupole moment Q of +231 mb (Stone, IAEA, INDC(NDS)-0833, 2021).", "The isomer shift is against Ru metal, from the density at the nucleus by a straight line that is fitted to the measured shifts of 11 sites. Four of those are complex ions, which we calculated in salts of our own choice. We haven't compared this nucleus's calculated couplings with measured ones."], "values": {"sites": {"Ru": {"isomer_shift_mm_per_s": -0.62, "quadrupole_coupling_mm_per_s": -0.17, "Vzz_1e21_V_per_m2": -2.15, "asymmetry": 0.1, "Vzz_axis": "along c"}}}, "structure": {"cell": {"a": 4.233, "b": 12.702, "c": 3.006}, "sites": [["Ru", "4i", 0, 0.3358, 0], ["Rh", "2a", 0, 0, 0], ["Ga", "2c", 0.5, 0, 0.5], ["Ga", "4j", 0, 0.1691, 0.5]], "relaxed_in": "r²SCAN", "starting_structure": "a guess, made by putting other elements into another crystal's structure, and relaxing or resizing it with learned potentials"}, "ground_state": {"method": "r²SCAN", "program": "dft", "energy_above_hull_meV_per_atom": 2, "magnetic_order": "none"}, "notes_on_the_results": {"notes": ["By Löwdin's projections, Ru's d orbitals hold 7.56 electrons, and dxy + dx²−y² − (dxz + dyz)/2 − dz² is −0.01, with z along the axis of Vzz. These counts move charge from anions to cations, so they compare only between sites with like neighbours, and to about 0.03 electron. A positive imbalance makes Vzz more positive, but uneven p orbitals, which aren't counted, often outweigh it."]}, "run_times": {"this_property": ["r²SCAN single point with electric field gradients (6 atoms, 4,800 k-points): 18 s on 16 vCPUs (AMD EPYC).", "r²SCAN single point with electric field gradients (6 atoms, 2,304 k-points): 33 s on 4 vCPUs (AMD EPYC).", "r²SCAN single point (6 atoms, 1,080 k-points): 26 s on 4 vCPUs (AMD EPYC).", "Together these used 8.7 vCPU-minutes."]}}